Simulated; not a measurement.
{"formula": "YIn2Sn", "space_group": "P4/mmm", "property": "orbital make-up of the electronic states", "method": {"name": "r²SCAN, with Löwdin's projections of the states", "program": "our DFT code", "known_error": "In our tests on 61 crystals, our DFT code and VASP agreed within 0.05 eV on a centre and 1 point on a share nine times in ten, but another choice of orbitals often changes a share by 10 to 60% of itself, and typically moves a centre by 0.1 eV, or by 0.3 for an early metal's d and 0.7 for a metal's p."}, "notes": ["Our DFT code projects the states on free atoms' orbitals, made orthogonal by Löwdin's method, and our own script averages over energy, so counts and shares are approximate.", "A shell's centre is the mean energy of the middle 80% of its filled states, over all its element's atoms, and its marks are the means around their 10% and 90% points. Its count includes its share of the bonds, so a formally empty shell has one too.", "Energies are from the Fermi level, and states are counted down to −17 eV. A shell may have gaps between its marks, so its centre is a mean and needn't be a level. Weight in a distant band can pull a mark far out, and the centre too.", "Densities of states are of both spins, and are converged to about 5%, except beside narrow peaks and in dips. Those at the Fermi level are averaged over about 0.1 eV, so beside a steep edge they take in its tail.", "The rest of the states lies in shells that aren't named, such as most elements' outer s, or in no orbital, as between the atoms. Most metals' empty p shells aren't projected on, so their neighbours' counts and shares take in part of that weight.", "The d shell of Y is wide enough to take in part of the neighbours' states, so its weight in the filled states and at the Fermi level can be too high.", "These states are calculated without spin–orbit coupling, which would split In 5p and Sn 5p.", "The remaining notes are on the crystal's structure and ground state.", "r²SCAN puts grey tin, the reference for Sn, about 0.1 eV per atom too far below white tin, the metal (against the real difference in Mehl et al., arXiv:2010.07168). So a metal's formation energy can be about 0.1 eV too high for each Sn atom, as our fit to measured intermetallics also finds, with a wide scatter. That changes its energy above the hull only where elemental Sn is a competing phase."], "structure": {"cell": {"a": 4.554, "c": 4.832}, "sites": [["Y", "1a", 0, 0, 0], ["In", "2e", 0, 0.5, 0.5], ["Sn", "1c", 0.5, 0.5, 0]], "relaxed_in": "r²SCAN", "starting_structure": "a calculated one, made by putting other elements into a structure from the Materials Project or the Crystallography Open Database and relaxing it with the learned potential PET-OMat"}, "values": {"filled_shells": {"Y 4d": {"electrons_per_atom": 2.3, "centre_eV": -2.53, "lower_mark_eV": -6.5, "upper_mark_eV": -0.5}, "In 5s": {"electrons_per_atom": 1.2, "centre_eV": -5.46, "lower_mark_eV": -8.9, "upper_mark_eV": -1.5}, "In 5p": {"electrons_per_atom": 1.9, "centre_eV": -3.41, "lower_mark_eV": -8.2, "upper_mark_eV": -0.7}, "Sn 5s": {"electrons_per_atom": 1.4, "centre_eV": -7.22, "lower_mark_eV": -9.5, "upper_mark_eV": -2.2}, "Sn 5p": {"electrons_per_atom": 2.5, "centre_eV": -3.04, "lower_mark_eV": -6.6, "upper_mark_eV": -0.9}}, "states_at_the_fermi_level_per_eV_per_atom": 0.42, "mean_states_per_eV_per_atom_in_ranges_from_the_fermi_level": {"−1.5 to 0 eV": 0.41, "−0.3 to 0 eV": 0.41, "0 to 0.3 eV": 0.47, "0 to 1.5 eV": 0.48}, "shares_at_the_fermi_level_percent": {"In 5p": 35, "Y 4d": 29, "Sn 5p": 16, "In 5s": 11, "Sn 5s": 5, "the rest": 4}, "states_at_the_fermi_level_per_eV_per_atom_of_its_element": {"Y 4d": 0.49, "In 5s": 0.092, "In 5p": 0.3, "Sn 5s": 0.085, "Sn 5p": 0.27}}, "ground_state": {"method": "r²SCAN", "program": "our DFT code", "energy_above_hull_meV_per_atom": 13, "magnetic_order": "none"}, "notes_on_the_results": {"notes": ["Within 1.5 eV of the Fermi level the density of states, per eV and atom and averaged over about 0.1 eV, is highest (0.60) at +1.20 eV. Within 1.5 eV of the Fermi level it is lowest (0.36) at −1.25 eV."]}, "run_times": {"this_property": ["Our DFT code, r²SCAN single point with density of states (4 atoms, 8×8×8 k-mesh, 3,150-point k-mesh for the density of states): 25 s on 4 vCPUs (AMD EPYC)."]}}